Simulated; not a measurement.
{"formula": "Y7RuI12", "space_group": "R-3", "property": "orbital make-up of the electronic states", "method": {"name": "r²SCAN+rVV10, with Löwdin's projections of the states", "program": "our DFT code", "known_error": "In our tests on 61 crystals, our DFT code and VASP agreed within 0.05 eV on a centre and 1 point on a share nine times in ten, but another choice of orbitals often changes a share by 10 to 60% of itself, and typically moves a centre by 0.1 eV, or by 0.3 for an early metal's d and 0.7 for a metal's p."}, "notes": ["Our DFT code projects the states on free atoms' orbitals, made orthogonal by Löwdin's method, and our own script averages over energy, so counts and shares are approximate.", "A shell's centre is the mean energy of the middle 80% of its filled states, over all its element's atoms, and its marks are the means around their 10% and 90% points. Its count includes its share of the bonds, so a formally empty shell has one too.", "Energies are from the Fermi level, and states are counted down to −12 eV, or −17 for Y 4d and I 5p. A shell may have gaps between its marks, so its centre is a mean and needn't be a level. Weight in a distant band can pull a mark far out, and the centre too.", "Densities of states are of both spins, and are converged to about 5%, except beside narrow peaks and in dips. Those at the Fermi level are averaged over about 0.1 eV, so beside a steep edge they take in its tail.", "The rest of the states lies in shells that aren't named, such as most elements' outer s, or in no orbital, as between the atoms. Most metals' empty p shells aren't projected on, so their neighbours' counts and shares take in part of that weight.", "The d shell of Y is wide enough to take in part of the neighbours' states, so its weight in the filled states and at the Fermi level can be too high.", "These states are calculated without spin–orbit coupling, which would split I 5p.", "The remaining notes are on the crystal's structure and ground state.", "Without a U, r²SCAN+rVV10 can turn an insulating oxide or halide with moments into a metal.", "r²SCAN+rVV10 can give a metal moments that are too large, or that the real one lacks, and can choose the wrong order."], "caution": "The crystal's structure or ground state is in some doubt; see the notes after the results.", "structure": {"cell": {"a": 15.468, "c": 10.7}, "sites": [["Y", "3a", 0, 0, 0], ["Y", "18f", 0.0449, 0.1608, 0.3613], ["Ru", "3b", 0, 0, 0.5], ["I", "18f", 0.0152, 0.5867, 0.1614], ["I", "18f", 0.0506, 0.1803, 0.8381]], "relaxed_in": "r²SCAN+rVV10", "starting_structure": "a calculated one from the Materials Cloud three-dimensional crystals database, as copied in the data set Massive Atomic Diversity"}, "values": {"filled_shells": {"Y 4d": {"electrons_per_atom": 2.0, "centre_eV": null, "lower_mark_eV": null, "upper_mark_eV": -0.2}, "Ru 4d": {"electrons_per_atom": 7.3, "centre_eV": -2.35, "lower_mark_eV": -2.7, "upper_mark_eV": -2.1}, "I 5p": {"electrons_per_atom": 5.3, "centre_eV": -4.59, "lower_mark_eV": -5.7, "upper_mark_eV": -3.5}}, "states_at_the_fermi_level_per_eV_per_atom": 0.25, "mean_states_per_eV_per_atom_in_ranges_from_the_fermi_level": {"−1.5 to 0 eV": 0.17, "−0.3 to 0 eV": 0.42, "0 to 0.3 eV": 0.49, "0 to 1.5 eV": 0.41}, "shares_at_the_fermi_level_percent": {"Y 4d": 76, "I 5p": 9, "the rest": 15}, "states_at_the_fermi_level_per_eV_per_atom_of_its_element": {"Y 4d": 0.55, "Ru 4d": 0.023, "I 5p": 0.038}}, "ground_state": {"method": "r²SCAN+rVV10", "program": "our DFT code", "energy_above_hull_meV_per_atom": 0, "magnetic_order": "ferromagnetic", "kind_of_order_is_decided_in_this_method": false}, "notes_on_the_results": {"notes": ["Part of Y 4d lies far down, among the s bands, which pull its lower mark down to −9.0 eV, and can pull its centre too, which comes out at −3.25 eV, so neither is given as a value.", "Within 1.5 eV of the Fermi level the density of states, per eV and atom and averaged over about 0.1 eV, is highest (1.07) at the upper end of that range. Unaveraged, it is under 0.002, as in a gap or a very light band, from about −1.93 to −0.78 eV.", "The remaining notes are on the crystal's structure and ground state.", "The magnetic order is undecided, since a rougher run with opposed spins, which are slight within the atomic spheres, ended near or below parallel spins and wasn't followed up."]}, "run_times": {"this_property": ["Our DFT code, r²SCAN+rVV10 single point with density of states (20 atoms, 5×5×5 k-mesh, 8×8×8 k-mesh for the density of states, spin-polarised): 4.9 min on 16 vCPUs (AMD EPYC)."]}}